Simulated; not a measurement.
{"formula": "NaFeCr2O8", "space_group": "C2/m", "property": "electric field gradients and quadrupole couplings", "method": {"name": "r²SCAN+U (U = 2.5 eV on Fe and 1 eV on Cr)", "program": "dft", "known_error": "In our tests on 74 crystals, none a known magnet or with a U, 83 quadrupole couplings lay typically 10% from the measured ones, but small ones can be far off, and in four salts with nearly degenerate d orbitals Fe's Mössbauer splittings were mostly 1.6 to 3 times too large."}, "notes": ["The gradients are for atoms at rest. Vzz is the tensor's principal value of largest size. A coupling is the size of eQVzz/h, for the isotope's tabulated quadrupole moment Q (Stone, IAEA, INDC(NDS)-0833, 2021). A site's number counts its element's sites in the structure's order.", "The gradients are those of the magnetic state, whose order, uneven filling of the orbitals or slight distortion can give a site a gradient or an asymmetry that the structure's symmetry forbids. Where it makes a site's atoms differ, the largest is given. An NQR line leaves out the hyperfine field of that order, which would split it.", "The remaining notes are on the crystal's structure and ground state.", "In our tests on oxides, the gap in r²SCAN with a U missed measured ones by 0.5 eV on average, and was about as often too wide as too narrow.", "r²SCAN+U can choose the wrong magnetic order, or give one to a crystal that really has none."], "caution": "Some of these results are doubtful; see the notes after them.", "values": {"sites": {"Na": {"Vzz_1e21_V_per_m2": 0.66, "asymmetry": 0.89, "Vzz_axis": "along b", "isotope": "23Na", "quadrupole_coupling_size_MHz": 1.67, "highest_NQR_line_MHz": 0.938}, "Fe": {"Vzz_1e21_V_per_m2": 0.37, "asymmetry": 1.0}, "Cr": {"Vzz_1e21_V_per_m2": 1.22, "asymmetry": 0.06, "isotope": "53Cr", "quadrupole_coupling_size_MHz": 4.42, "highest_NQR_line_MHz": 2.21}, "O1": {"Vzz_1e21_V_per_m2": 4.01, "asymmetry": 0.57, "isotope": "17O", "quadrupole_coupling_size_MHz": 2.48, "highest_NQR_line_MHz": 0.706}, "O2": {"Vzz_1e21_V_per_m2": 1.96, "asymmetry": 0.15, "isotope": "17O", "quadrupole_coupling_size_MHz": 1.21, "highest_NQR_line_MHz": 0.362}, "O3": {"Vzz_1e21_V_per_m2": 5.42, "asymmetry": 0.44, "isotope": "17O", "quadrupole_coupling_size_MHz": 3.35, "highest_NQR_line_MHz": 0.971}}}, "structure": {"cell": {"a": 8.524, "b": 5.512, "c": 6.829, "beta": 90.19}, "sites": [["Na", "2a", 0, 0, 0], ["Fe", "2c", 0, 0, 0.5], ["Cr", "4i", 0.3609, 0, 0.729], ["O", "4i", 0.2296, 0, 0.5538], ["O", "4i", 0.2781, 0, 0.9368], ["O", "8j", 0.0286, 0.2501, 0.2907]], "relaxed_in": "r²SCAN+U (U = 2.5 eV on Fe and 1 eV on Cr)", "starting_structure": "a calculated one from the Materials Project"}, "ground_state": {"method": "r²SCAN+U", "program": "dft", "energy_above_hull_meV_per_atom": 0, "magnetic_order": "antiferromagnetic"}, "notes_on_the_results": {"notes": ["Where the asymmetry is near 1, Vzz's sign and axis say little."]}, "run_times": {"this_property": ["r²SCAN+U single point with electric field gradients (24 atoms, 120 k-points, spin-polarised): 31 s on 16 vCPUs (AMD EPYC)."]}}